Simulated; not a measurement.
{"formula": "Mn2VSbO6", "space_group": "P2_1/c", "property": "infrared spectrum", "method": {"name": "r²SCAN+U (U = 1.7 eV on Mn and 1 eV on V), from the harmonic vibrations at Γ and the Born charges, with those charges from Berry phases, and with the electronic permittivity in HSE06", "program": "dft", "known_error": "In our tests of r²SCAN on 200 measured infrared and Raman lines of 41 crystals, half of the frequencies were within 1.6% and nine in ten within 7%, soft ones worst, but no intensity was compared with a measurement; none of those tests was on a magnet."}, "notes": ["By symmetry, the optical modes are 12Ag + 12Bg, seen in Raman spectra alone; and 17Au + 16Bu, seen in infrared spectra alone.", "Only a few kinds of bond are examined in naming a mode's motion, so it may also stretch others.", "The lines are at their harmonic, transverse frequencies. Stability away from Γ wasn't calculated. Intensities are areas, averaged over directions and for a mole of the formula as it's written. A relative one has the largest as 100, and is null where symmetry forbids the line. Brackets give the direction of the field that is absorbed. Only the main shares of the kinetic energy are given.", "The values leave out spin–orbit coupling.", "The remaining notes are on the crystal's structure and ground state.", "In our tests on oxides, the gap in r²SCAN with a U missed measured ones by 0.5 eV on average, and was about as often too wide as too narrow.", "r²SCAN+U can choose the wrong magnetic order, or give one to a crystal that really has none."], "caution": "Some of these results are doubtful; see the notes after them.", "structure": {"cell": {"a": 5.228, "b": 5.379, "c": 9.242, "beta": 123.56}, "sites": [["Mn", "4e", 0.2328, 0.0488, 0.7454], ["V", "2a", 0, 0, 0], ["Sb", "2d", 0.5, 0, 0.5], ["O", "4e", 0.1294, 0.1905, 0.4413], ["O", "4e", 0.2426, 0.6954, 0.4304], ["O", "4e", 0.3784, 0.06, 0.2567]], "relaxed_in": "r²SCAN+U (U = 1.7 eV on Mn and 1 eV on V)", "starting_structure": "a calculated one from the Open Quantum Materials Database"}, "values": {"infrared_active_lines": 33, "strongest_line_cm-1": 426, "its_intensity_km_per_mol": 1105, "total_intensity_km_per_mol": 8336, "highest_polar_longitudinal_frequency_cm-1": 751, "lines": [{"frequency_cm-1": 74, "symmetry": "Bu (⊥ b)", "relative_intensity": 23, "raman_active": false, "kinetic_energy": "O 53%, Sb 24%, Mn 18%"}, {"frequency_cm-1": 99, "symmetry": "Au (∥ b)", "relative_intensity": 3, "raman_active": false, "kinetic_energy": "Sb 39%, Mn 35%, O 26%"}, {"frequency_cm-1": 125, "symmetry": "Ag", "relative_intensity": null, "raman_active": true, "kinetic_energy": "Mn 69%, O 31%"}, {"frequency_cm-1": 137, "symmetry": "Au (∥ b)", "relative_intensity": 3, "raman_active": false, "kinetic_energy": "Mn 60%, O 23%"}, {"frequency_cm-1": 137, "symmetry": "Ag", "relative_intensity": null, "raman_active": true, "kinetic_energy": "Mn 76%, O 24%"}, {"frequency_cm-1": 138, "symmetry": "Bu (⊥ b)", "relative_intensity": 13, "raman_active": false, "kinetic_energy": "Mn 69%"}, {"frequency_cm-1": 153, "symmetry": "Bg", "relative_intensity": null, "raman_active": true, "kinetic_energy": "Mn 77%, O 23%"}, {"frequency_cm-1": 159, "symmetry": "Au (∥ b)", "relative_intensity": 3, "raman_active": false, "kinetic_energy": "Mn 62%, O 18%"}, {"frequency_cm-1": 170, "symmetry": "Ag", "relative_intensity": null, "raman_active": true, "kinetic_energy": "Mn 67%, O 33%"}, {"frequency_cm-1": 172, "symmetry": "Bu (⊥ b)", "relative_intensity": 13, "raman_active": false, "kinetic_energy": "Mn 35%, Sb 33%, V 23%"}, {"frequency_cm-1": 175, "symmetry": "Bg", "relative_intensity": null, "raman_active": true, "kinetic_energy": "Mn 62%, O 38%"}, {"frequency_cm-1": 183, "symmetry": "Au (∥ b)", "relative_intensity": 0, "raman_active": false, "kinetic_energy": "Sb 67%"}, {"frequency_cm-1": 190, "symmetry": "Bu (⊥ b)", "relative_intensity": 23, "raman_active": false, "kinetic_energy": "Mn 53%, O 27%"}, {"frequency_cm-1": 199, "symmetry": "Au (∥ b)", "relative_intensity": 6, "raman_active": false, "kinetic_energy": "Mn 55%, Sb 16%, O 15%"}, {"frequency_cm-1": 202, "symmetry": "Bg", "relative_intensity": null, "raman_active": true, "kinetic_energy": "Mn 85%"}, {"frequency_cm-1": 213, "symmetry": "Bg", "relative_intensity": null, "raman_active": true, "kinetic_energy": "Mn 53%, O 47%"}, {"frequency_cm-1": 215, "symmetry": "Au (∥ b)", "relative_intensity": 0, "raman_active": false, "kinetic_energy": "O 58%, V 24%, Sb 16%"}, {"frequency_cm-1": 238, "symmetry": "Au (∥ b)", "relative_intensity": 3, "raman_active": false, "kinetic_energy": "V 51%, O 35%"}, {"frequency_cm-1": 250, "symmetry": "Ag", "relative_intensity": null, "raman_active": true, "kinetic_energy": "Mn 60%, O 40%"}, {"frequency_cm-1": 255, "symmetry": "Bu (⊥ b)", "relative_intensity": 49, "raman_active": false, "kinetic_energy": "O 49%, V 29%, Sb 18%"}, {"frequency_cm-1": 265, "symmetry": "Bu (⊥ b)", "relative_intensity": 19, "raman_active": false, "kinetic_energy": "O 35%, V 28%, Sb 22%"}, {"frequency_cm-1": 268, "symmetry": "Ag", "relative_intensity": null, "raman_active": true, "kinetic_energy": "O 81%, Mn 19%"}, {"frequency_cm-1": 271, "symmetry": "Bg", "relative_intensity": null, "raman_active": true, "kinetic_energy": "O 94%"}, {"frequency_cm-1": 281, "symmetry": "Au (∥ b)", "relative_intensity": 0, "raman_active": false, "kinetic_energy": "O 71%, V 17%"}, {"frequency_cm-1": 299, "symmetry": "Bu (⊥ b)", "relative_intensity": 1, "raman_active": false, "kinetic_energy": "V 56%, Sb 22%"}, {"frequency_cm-1": 316, "symmetry": "Au (∥ b)", "relative_intensity": 90, "raman_active": false, "kinetic_energy": "O 41%, V 37%, Mn 16%"}, {"frequency_cm-1": 317, "symmetry": "Bu (⊥ b)", "relative_intensity": 11, "raman_active": false, "kinetic_energy": "V 44%, Sb 30%, O 18%"}, {"frequency_cm-1": 317, "symmetry": "Ag", "relative_intensity": null, "raman_active": true, "kinetic_energy": "O 96%"}, {"frequency_cm-1": 325, "symmetry": "Au (∥ b)", "relative_intensity": 10, "raman_active": false, "kinetic_energy": "V 41%, Sb 34%, O 23%"}, {"frequency_cm-1": 332, "symmetry": "Bu (⊥ b)", "relative_intensity": 0, "raman_active": false, "kinetic_energy": "O 38%, V 24%, Mn 22%"}, {"frequency_cm-1": 340, "symmetry": "Bg", "relative_intensity": null, "raman_active": true, "kinetic_energy": "O 94%"}, {"frequency_cm-1": 353, "symmetry": "Au (∥ b)", "relative_intensity": 46, "raman_active": false, "kinetic_energy": "O 38%, V 29%, Mn 16%"}, {"frequency_cm-1": 402, "symmetry": "Bu (⊥ b)", "relative_intensity": 69, "raman_active": false, "kinetic_energy": "O 68%"}, {"frequency_cm-1": 406, "symmetry": "Bg", "relative_intensity": null, "raman_active": true, "kinetic_energy": "O 96%"}, {"frequency_cm-1": 408, "symmetry": "Au (∥ b)", "relative_intensity": 11, "raman_active": false, "kinetic_energy": "O 80%", "motion": "stretches V–O"}, {"frequency_cm-1": 422, "symmetry": "Ag", "relative_intensity": null, "raman_active": true, "kinetic_energy": "O 97%"}, {"frequency_cm-1": 426, "symmetry": "Bu (⊥ b)", "relative_intensity": 100, "raman_active": false, "kinetic_energy": "O 71%, V 19%"}, {"frequency_cm-1": 452, "symmetry": "Au (∥ b)", "relative_intensity": 6, "raman_active": false, "kinetic_energy": "O 76%"}, {"frequency_cm-1": 452, "symmetry": "Bu (⊥ b)", "relative_intensity": 54, "raman_active": false, "kinetic_energy": "O 73%, V 15%"}, {"frequency_cm-1": 463, "symmetry": "Ag", "relative_intensity": null, "raman_active": true, "kinetic_energy": "O 99%"}, {"frequency_cm-1": 469, "symmetry": "Ag", "relative_intensity": null, "raman_active": true, "kinetic_energy": "O 100%"}, {"frequency_cm-1": 473, "symmetry": "Bu (⊥ b)", "relative_intensity": 0, "raman_active": false, "kinetic_energy": "O 97%"}, {"frequency_cm-1": 475, "symmetry": "Bg", "relative_intensity": null, "raman_active": true, "kinetic_energy": "O 97%"}, {"frequency_cm-1": 501, "symmetry": "Bg", "relative_intensity": null, "raman_active": true, "kinetic_energy": "O 100%", "motion": "stretches V–O"}, {"frequency_cm-1": 516, "symmetry": "Ag", "relative_intensity": null, "raman_active": true, "kinetic_energy": "O 100%", "motion": "stretches Sb–O"}, {"frequency_cm-1": 550, "symmetry": "Au (∥ b)", "relative_intensity": 5, "raman_active": false, "kinetic_energy": "O 82%"}, {"frequency_cm-1": 553, "symmetry": "Bg", "relative_intensity": null, "raman_active": true, "kinetic_energy": "O 100%", "motion": "stretches Sb–O"}, {"frequency_cm-1": 554, "symmetry": "Ag", "relative_intensity": null, "raman_active": true, "kinetic_energy": "O 100%", "motion": "stretches Sb–O"}, {"frequency_cm-1": 574, "symmetry": "Au (∥ b)", "relative_intensity": 8, "raman_active": false, "kinetic_energy": "O 88%", "motion": "stretches Sb–O"}, {"frequency_cm-1": 582, "symmetry": "Bu (⊥ b)", "relative_intensity": 30, "raman_active": false, "kinetic_energy": "O 95%", "motion": "stretches Sb–O"}, {"frequency_cm-1": 596, "symmetry": "Bu (⊥ b)", "relative_intensity": 14, "raman_active": false, "kinetic_energy": "O 93%", "motion": "stretches Sb–O"}, {"frequency_cm-1": 602, "symmetry": "Au (∥ b)", "relative_intensity": 86, "raman_active": false, "kinetic_energy": "O 93%", "motion": "stretches Sb–O"}, {"frequency_cm-1": 636, "symmetry": "Au (∥ b)", "relative_intensity": 0, "raman_active": false, "kinetic_energy": "O 94%", "motion": "stretches Sb–O and V–O"}, {"frequency_cm-1": 640, "symmetry": "Bg", "relative_intensity": null, "raman_active": true, "kinetic_energy": "O 98%", "motion": "stretches Sb–O and V–O"}, {"frequency_cm-1": 646, "symmetry": "Bu (⊥ b)", "relative_intensity": 54, "raman_active": false, "kinetic_energy": "O 96%", "motion": "stretches Sb–O and V–O"}, {"frequency_cm-1": 711, "symmetry": "Ag", "relative_intensity": null, "raman_active": true, "kinetic_energy": "O 100%", "motion": "stretches Sb–O and V–O"}, {"frequency_cm-1": 719, "symmetry": "Bg", "relative_intensity": null, "raman_active": true, "kinetic_energy": "O 100%", "motion": "stretches Sb–O and V–O"}]}, "ground_state": {"method": "r²SCAN+U", "program": "dft", "energy_above_hull_meV_per_atom": 35, "magnetic_order": "antiferromagnetic"}, "notes_on_the_results": {"notes": ["The field's k-mesh was a little too coarse. So HSE06's response is corrected by half of the change that PBEsol+U shows from that mesh to a converged one, since HSE06's electronic permittivity changed by about that share in our tests. Uncorrected, the mean electronic permittivity is 4.45. In our tests HSE06's electronic permittivity was 5% below the measured one in MnO, and 7 to 25% below PBEsol+U's in four oxides.", "The second strongest line, at 316 cm⁻¹, is 90% as strong as the strongest, so a small error could make them change places.", "The Born charges, as means over directions and each element's atoms, are 2.45 for Mn, 3.79 for V, 5.09 for Sb and −2.30 for O. A line's dipole needn't follow from the mean Born charges, since their principal values run from 2.89 to 4.33 for V and from −3.38 to −1.65 for O."]}, "run_times": {"this_property": ["r²SCAN+U finite-difference Γ-point phonons with their ground state (40 atoms, 36 k-points, spin-polarised): 71 min on 16 vCPUs (AMD EPYC).", "r²SCAN+U single point with Berry-phase polarisation, 31 runs (40 atoms, 72 k-points, spin-polarised): 3.5 to 9.6 min each on 16 vCPUs (AMD EPYC), summing to 3.9 h.", "HSE06 single point (40 atoms, 12 k-points, spin-polarised): 11 min on 16 vCPUs (AMD EPYC).", "HSE06 DFPT permittivity and Born charges with their ground state (40 atoms, 12 k-points, spin-polarised): 50 min on 32 vCPUs (AMD EPYC).", "PBEsol+U single point, 2 runs (40 atoms, 24 k-points, spin-polarised): 40 to 74 s each on 4 vCPUs.", "PBEsol+U single point (40 atoms, 96 k-points, spin-polarised): 29 s on 16 vCPUs (AMD EPYC).", "PBEsol+U search for the lowest filling of the orbitals (40 atoms, 9 k-points, spin-polarised, light settings): 10 min on 4 vCPUs (Intel Xeon).", "PBEsol+U single point with band energies, 3 runs (40 atoms, 96 k-points, spin-polarised): from 28 s (bands at 9 k-points) to 49 s (bands at 72 k-points) on 16 vCPUs (AMD EPYC), summing to 2.0 min.", "PBEsol+U DFPT permittivity and Born charges with their ground state, 2 runs (40 atoms, spin-polarised): 5.1 min (12 k-points) and 13 min (36 k-points, 96-point k-mesh for the field's response in a reduced basis) on 16 vCPUs (AMD EPYC).", "Together these used 118 vCPU-hours."]}}